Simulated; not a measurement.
{"material": "amorphous SiO₂/largely crystalline HfO₂ with an oxide layer of 75% Ga and 25% Ti", "family": "dipole layers between amorphous silica and largely crystalline hafnia", "design": {"dopant": "Ga", "codopant": "Ti", "share": 25}, "added_cations_1e14_per_cm2": {"Ga": 5.44, "Ti": 1.81}, "method": "Learned potentials made this structure. NEP89 quenched the two films, and PET-MAD relaxed them, and then, with every mass set to 25 u, melted the middle of the stack at 5000 K, held it at 3200 K for 4.5 ps, cooled it to 1400 K in 9 ps and then to 100 K, and relaxed it. r²SCAN at 500 eV (PAW, Γ point, dipole correction) then relaxed it for up to 12 steps, towards 0.12 eV/Å. Atoms tagged 0 stayed where the potentials put them, and those tagged 2 moved as one body. The undoped stacks' and crystalline oxides' values were calculated beforehand in the DFT code, with the same PAW files. A threshold shift is the vacuum step of a blank, which is the same stack with a layer of HfO₂, less this stack's.", "check_against_measurements": "This method missed its check: for six elements, differences between mean shifts were 0.32 V off, where 0.25 was allowed and predicting no change gives 0.44. That supports a large change's direction, and not its size. The other quantities are unchecked. No measured shift was compared for Ga. Measured with Ti alone, in other stacks: about +0.25 V for 1 nm of its oxide (Maeng et al., Applied Physics Letters 96, 082905, 2010).", "limits": "There is no silicon channel, gate metal or fixed charge, and the layer was put at the interface by hand. The potentials have no explicit long-range electrostatics. PET-MAD's energies favour large dipoles more than r²SCAN's do, so it probably exaggerates differences between layers. The slab's free faces can set its gap. The melt's height is fixed by an assumed volume for each oxide, which the added thickness mostly repeats.", "note": "This is one small glass. Its step scatters from glass to glass by 0.6 to 1.2 V, depending on the layer, so only the mean of many is a prediction. A state's shares are as the DFT code divides it among the atoms, and another division would give other shares.", "zero_of_the_shifts": "The blank only adds HfO₂ to HfO₂, which should shift nothing, yet its vacuum step lies 0.26 ± 0.05 V from that of the stack with no layer, for an unknown cause. So the zero of these shifts is unsure by about that much, and those from the blank were mostly more negative than the measured ones.", "threshold_shift_of_all_cells_V": {"mean": 0.077, "standard_error": 0.066, "cells": 128, "mean_from_the_stack_with_no_layer": 0.342}, "r2SCAN": {"vacuum_step_hafnia_less_silica_eV": -2.059, "slab_gap_eV": 3.559, "highest_filled_state_shares": {"Si": 0.01, "O": 0.95, "Hf": 0.02, "Ga": 0.02, "Ti": 0.0}, "lowest_empty_state_shares": {"Si": 0.0, "O": 0.22, "Hf": 0.04, "Ga": 0.01, "Ti": 0.73}, "threshold_shift_V": -0.343, "largest_force_left_eV_per_angstrom": 0.079, "dopants": {"Ga": {"effective_coordination_number": 4.21, "oxygen_bond_angstrom": 1.902, "share_of_its_oxygens_on_Si": 0.33, "share_of_its_oxygens_on_Hf": 0.67}, "Ti": {"effective_coordination_number": 4.15, "oxygen_bond_angstrom": 1.856, "share_of_its_oxygens_on_Si": 0.33, "share_of_its_oxygens_on_Hf": 0.44}}, "Si_O_Si_bridges": 41, "oxygens_on_one_Si": 14, "O_O_bonds": 0}, "structure_from_the_learned_potentials": {"cell_angstrom": [10.5, 10.5, 29.0], "elements": "Si O O O O O Si Si Si O O Si O O O O Si O Si O O Si Si O O O Si O O Si O O Si Si O Si O Si O O Si Si Si O O O O O Si O O O O O O O O O Si O O O Si O Si O Si O O O Si O Hf Hf Hf O O O O O O O O O O O O Hf Hf Hf O O Hf Hf Hf O Hf Hf O Hf Hf O O O O O Hf O O O Hf Hf O Hf O O O Hf O Hf O O O O O O O O Hf O O O O O O Hf Hf Hf O Hf O O O O O Ga O Ga O Ga O O O Ga O Ga O O Ti O O Ga Ti O O", "tags": "111000101110100101011000000101000111100011001001010100101011011010010101222211222112211111121122212121211122111121112212211112222212212122211122111111111111111111111", "positions_angstrom": [[8.818, 5.941, 11.491], [8.976, 5.317, 10.019], [5.062, 0.676, 10.411], [1.648, 9.165, 5.785], [3.771, 7.743, 5.407], [7.476, 1.032, 6.048], [2.043, 3.686, 14.096], [8.667, 5.42, 8.461], [0.759, 6.067, 15.261], [9.45, 0.193, 12.811], [6.08, 3.086, 11.221], [5.131, 8.196, 6.194], [6.748, 9.336, 12.845], [7.151, 5.95, 8.341], [3.136, 3.356, 7.35], [7.822, 7.246, 11.558], [9.757, 3.975, 6.439], [8.154, 4.812, 12.413], [4.71, 3.02, 7.322], [3.418, 4.222, 14.82], [1.865, 4.201, 9.646], [0.182, 9.459, 6.401], [2.316, 7.725, 6.103], [6.136, 0.165, 8.07], [9.752, 8.157, 6.064], [8.655, 4.036, 7.627], [6.038, 0.501, 6.51], [1.405, 0.373, 12.751], [9.465, 2.635, 5.633], [2.714, 4.001, 11.044], [4.958, 1.707, 6.384], [1.26, 6.576, 5.684], [10.224, 6.617, 6.249], [3.717, 6.832, 11.42], [0.811, 4.642, 14.523], [4.961, 2.288, 10.381], [3.852, 7.502, 14.94], [5.891, 5.716, 7.352], [1.317, 1.88, 8.652], [0.708, 3.971, 7.156], [6.308, 10.418, 9.689], [4.001, 8.531, 16.163], [0.189, 0.71, 8.81], [9.818, 6.382, 7.82], [5.162, 5.012, 16.445], [0.458, 9.828, 7.977], [9.933, 0.17, 5.685], [7.613, 0.509, 10.468], [9.016, 1.282, 6.401], [3.491, 2.607, 10.919], [6.062, 6.858, 6.178], [0.051, 0.363, 10.365], [9.345, 1.273, 8.022], [4.539, 5.926, 8.244], [3.52, 7.656, 10.049], [2.402, 7.455, 7.713], [10.325, 6.222, 12.0], [9.585, 5.311, 5.51], [0.24, 10.27, 11.851], [1.932, 10.242, 19.27], [4.741, 8.423, 7.765], [5.138, 7.339, 12.056], [0.835, 7.336, 12.591], [5.104, 2.772, 8.867], [6.49, 8.163, 11.641], [5.697, 9.625, 5.688], [1.774, 3.389, 8.221], [1.971, 3.854, 12.47], [5.662, 4.224, 6.752], [5.468, 9.32, 16.007], [3.788, 7.325, 8.52], [6.244, 8.857, 10.196], [4.314, 4.537, 23.153], [7.814, 9.789, 23.171], [6.063, 1.872, 22.056], [7.814, 0.757, 21.779], [9.465, 7.197, 19.97], [5.432, 4.744, 13.435], [6.065, 8.495, 23.541], [4.315, 3.284, 21.568], [7.817, 8.539, 21.586], [7.571, 6.098, 17.354], [0.36, 8.663, 11.815], [6.061, 5.684, 23.586], [6.06, 0.438, 23.592], [9.582, 9.922, 19.887], [4.459, 10.244, 18.566], [0.662, 8.848, 19.584], [2.397, 6.362, 18.165], [9.643, 6.213, 18.197], [5.958, 7.574, 19.66], [4.314, 0.756, 21.771], [7.765, 2.295, 15.4], [0.638, 3.12, 19.274], [4.313, 9.791, 23.168], [0.813, 0.758, 21.772], [0.813, 4.538, 23.159], [7.794, 2.954, 19.308], [4.316, 8.536, 21.585], [5.698, 5.986, 18.189], [7.812, 4.537, 23.157], [7.255, 1.979, 13.36], [2.564, 0.441, 23.589], [0.172, 10.083, 15.919], [6.282, 4.45, 19.256], [1.952, 2.203, 14.715], [2.565, 7.127, 22.066], [9.56, 3.245, 23.532], [7.656, 4.311, 15.057], [8.816, 8.295, 17.751], [4.426, 3.236, 19.49], [8.003, 8.882, 19.488], [9.567, 8.497, 23.542], [5.957, 0.546, 17.248], [4.18, 2.241, 17.611], [1.137, 2.063, 17.711], [7.814, 6.012, 21.773], [9.563, 1.875, 22.06], [3.876, 5.093, 18.848], [9.565, 7.128, 22.067], [2.565, 5.686, 23.586], [7.078, 10.308, 18.627], [9.531, 2.084, 19.949], [8.463, 8.036, 15.033], [2.592, 2.402, 19.876], [2.565, 3.245, 23.524], [0.809, 3.285, 21.575], [9.565, 0.44, 23.593], [2.564, 1.874, 22.055], [7.813, 3.285, 21.571], [2.701, 7.613, 19.874], [9.563, 5.685, 23.587], [0.815, 6.01, 21.772], [2.005, 6.126, 16.263], [0.814, 8.536, 21.585], [0.486, 0.884, 14.494], [0.814, 9.792, 23.167], [6.064, 7.128, 22.065], [6.062, 3.243, 23.526], [2.624, 0.718, 17.788], [5.991, 2.028, 19.943], [9.615, 2.161, 14.931], [4.315, 6.01, 21.768], [2.564, 8.498, 23.539], [5.642, 1.93, 15.547], [4.533, 3.287, 15.997], [2.416, 7.078, 12.331], [4.753, 5.884, 14.75], [3.754, 5.249, 11.114], [4.313, 8.668, 19.56], [9.167, 4.312, 18.75], [9.84, 6.034, 16.101], [0.764, 7.567, 18.054], [9.094, 9.312, 16.231], [0.999, 5.062, 18.759], [7.717, 0.54, 12.287], [2.951, 9.753, 16.392], [0.692, 7.302, 14.208], [6.72, 3.774, 12.774], [7.627, 0.031, 15.778], [4.161, 7.577, 17.574], [6.799, 8.816, 14.724], [7.906, 6.069, 15.527], [7.392, 2.212, 17.467], [6.397, 6.884, 14.806]]}, "structure_after_r2SCAN": {"cell_angstrom": [10.5, 10.5, 29.0], "elements": "Si O O O O O Si Si Si O O Si O O O O Si O Si O O Si Si O O O Si O O Si O O Si Si O Si O Si O O Si Si Si O O O O O Si O O O O O O O O O Si O O O Si O Si O Si O O O Si O Hf Hf Hf O O O O O O O O O O O O Hf Hf Hf O O Hf Hf Hf O Hf Hf O Hf Hf O O O O O Hf O O O Hf Hf O Hf O O O Hf O Hf O O O O O O O O Hf O O O O O O Hf Hf Hf O Hf O O O O O Ga O Ga O Ga O O O Ga O Ga O O Ti O O Ga Ti O O", "tags": "111000101110100101011000000101000111100011001001010100101011011010010101222211222112211111121122212121211122111121112212211112222212212122211122111111111111111111111", "positions_angstrom": [[8.763, 5.926, 11.471], [8.95, 5.275, 10.018], [5.049, 0.673, 10.41], [1.648, 9.165, 5.785], [3.771, 7.743, 5.407], [7.476, 1.032, 6.048], [1.9, 3.695, 14.026], [8.667, 5.42, 8.461], [0.601, 6.065, 15.18], [9.405, 0.166, 12.796], [6.046, 3.089, 11.214], [5.131, 8.196, 6.194], [6.684, 9.331, 12.793], [7.151, 5.95, 8.341], [3.136, 3.356, 7.35], [7.774, 7.236, 11.512], [9.757, 3.975, 6.439], [8.081, 4.832, 12.421], [4.71, 3.02, 7.322], [3.272, 4.261, 14.725], [1.845, 4.217, 9.628], [0.182, 9.459, 6.401], [2.316, 7.725, 6.103], [6.136, 0.165, 8.07], [9.752, 8.157, 6.064], [8.655, 4.036, 7.627], [6.038, 0.501, 6.51], [1.362, 0.323, 12.746], [9.465, 2.635, 5.633], [2.672, 3.994, 11.023], [4.958, 1.707, 6.384], [1.26, 6.576, 5.684], [10.224, 6.617, 6.249], [3.668, 6.823, 11.409], [0.656, 4.647, 14.428], [4.934, 2.284, 10.372], [3.697, 7.511, 14.84], [5.891, 5.716, 7.352], [1.317, 1.88, 8.652], [0.708, 3.971, 7.156], [6.288, 10.407, 9.676], [3.832, 8.562, 16.045], [0.189, 0.71, 8.81], [9.818, 6.382, 7.82], [5.01, 5.029, 16.361], [0.458, 9.828, 7.977], [9.933, 0.17, 5.685], [7.6, 0.482, 10.45], [9.016, 1.282, 6.401], [3.462, 2.606, 10.905], [6.062, 6.858, 6.178], [0.014, 0.38, 10.363], [9.345, 1.273, 8.022], [4.539, 5.926, 8.244], [3.493, 7.651, 10.045], [2.402, 7.455, 7.713], [10.27, 6.205, 11.966], [9.585, 5.311, 5.51], [0.2, 10.25, 11.828], [1.694, 10.282, 19.106], [4.741, 8.423, 7.765], [5.092, 7.324, 12.041], [0.769, 7.333, 12.538], [5.104, 2.772, 8.867], [6.439, 8.149, 11.605], [5.697, 9.625, 5.688], [1.774, 3.389, 8.221], [1.853, 3.833, 12.403], [5.662, 4.224, 6.752], [5.309, 9.326, 15.911], [3.788, 7.325, 8.52], [6.197, 8.843, 10.163], [4.086, 4.588, 23.041], [7.586, 9.841, 23.059], [5.836, 1.924, 21.944], [7.586, 0.809, 21.666], [9.24, 7.214, 19.866], [5.336, 4.728, 13.406], [5.838, 8.546, 23.428], [4.087, 3.335, 21.456], [7.59, 8.59, 21.473], [7.402, 6.112, 17.276], [0.304, 8.647, 11.741], [5.834, 5.735, 23.473], [5.833, 0.49, 23.48], [9.363, 9.945, 19.798], [4.23, 10.295, 18.457], [0.445, 8.889, 19.463], [2.202, 6.385, 18.077], [9.461, 6.23, 18.112], [5.744, 7.609, 19.558], [4.086, 0.808, 21.659], [7.659, 2.28, 15.347], [0.415, 3.153, 19.155], [4.085, 9.842, 23.056], [0.586, 0.809, 21.659], [0.586, 4.59, 23.046], [7.587, 2.98, 19.209], [4.088, 8.588, 21.472], [5.52, 6.008, 18.096], [7.584, 4.588, 23.044], [7.184, 1.958, 13.318], [2.336, 0.492, 23.477], [0.048, 10.109, 15.924], [6.08, 4.47, 19.151], [1.824, 2.221, 14.673], [2.338, 7.178, 21.953], [9.332, 3.296, 23.419], [7.522, 4.294, 15.001], [8.631, 8.317, 17.67], [4.209, 3.263, 19.37], [7.786, 8.916, 19.382], [9.339, 8.548, 23.429], [5.752, 0.569, 17.142], [3.991, 2.27, 17.487], [0.934, 2.124, 17.586], [7.587, 6.064, 21.661], [9.335, 1.927, 21.948], [3.689, 5.127, 18.742], [9.338, 7.179, 21.954], [2.338, 5.737, 23.474], [6.849, 10.326, 18.533], [9.319, 2.112, 19.845], [8.335, 8.037, 14.957], [2.376, 2.429, 19.763], [2.337, 3.296, 23.411], [0.581, 3.336, 21.462], [9.337, 0.491, 23.48], [2.336, 1.925, 21.942], [7.586, 3.336, 21.459], [2.487, 7.664, 19.77], [9.336, 5.736, 23.474], [0.588, 6.061, 21.66], [1.84, 6.107, 16.187], [0.586, 8.587, 21.472], [0.383, 0.862, 14.453], [0.586, 9.843, 23.055], [5.837, 7.179, 21.952], [5.835, 3.294, 23.413], [2.409, 0.761, 17.641], [5.772, 2.064, 19.836], [9.504, 2.134, 14.878], [4.087, 6.061, 21.655], [2.336, 8.549, 23.426], [5.509, 1.945, 15.449], [4.396, 3.308, 15.874], [2.352, 7.066, 12.304], [4.606, 5.901, 14.668], [3.709, 5.239, 11.126], [4.098, 8.705, 19.423], [8.985, 4.307, 18.62], [9.681, 6.042, 16.017], [0.568, 7.587, 17.947], [8.962, 9.315, 16.158], [0.8, 5.105, 18.689], [7.669, 0.521, 12.263], [2.8, 9.808, 16.235], [0.581, 7.319, 14.151], [6.653, 3.774, 12.769], [7.483, 0.022, 15.703], [3.957, 7.63, 17.472], [6.676, 8.835, 14.668], [7.75, 6.071, 15.447], [7.222, 2.2, 17.388], [6.254, 6.905, 14.747]]}, "run_times": ["melt and quench of 2 cells with the learned potential PET-MAD, 64 runs (165 atoms): 2,139 to 5,651 s each on 4 vCPUs (AMD EPYC, Intel Xeon).", "r²SCAN relaxation, 128 runs (165 atoms): 107 to 778 s each on 16 vCPUs (AMD EPYC, Intel Xeon).", "HSE06 single point, 4 runs (165 atoms): 545 to 797 s each on 16 vCPUs (AMD EPYC)."]}